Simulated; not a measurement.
{"formula": "C12H4B2Br2Cl4", "space_group": "C2/c", "property": "spin–orbit splittings at the band edges", "method": {"name": "r²SCAN with spin–orbit coupling", "program": "dft", "known_error": "In our tests on 11 semiconductors with no atom heavier than tellurium, r²SCAN's split-off energies were typically 5% under the measured ones (in Carrier and Wei, arXiv:cond-mat/0403409), while its gaps are usually too narrow, and its spin splittings have had only one test against measurement (Sakano et al., arXiv:1205.3005)."}, "notes": ["The bands, and so the gap, were made self-consistent with spin–orbit coupling, with no atom moved.", "The crystal has an inversion, which with time reversal keeps every level twofold, so no band's spins are split.", "Coordinates of k are in the reciprocal axes of the conventional cell.", "The remaining notes are on the crystal's structure and ground state.", "In a crystal of molecules, the gap in r²SCAN+rVV10 was typically 35 to 45% narrower than by G₀W₀ in our tests."], "structure": {"cell": {"a": 20.922, "b": 3.83, "c": 17.902, "beta": 103.2}, "sites": [["C", "8f", 0.0374, 0.1803, 0.0731], ["C", "8f", 0.0698, 0.1447, 0.0117], ["C", "8f", 0.0705, 0.3422, 0.1408], ["C", "8f", 0.1337, 0.271, 0.0213], ["C", "8f", 0.1345, 0.4624, 0.1497], ["C", "8f", 0.1663, 0.4256, 0.0896], ["H", "8f", 0.0467, 0.3741, 0.1882], ["H", "8f", 0.1594, 0.2477, 0.9753], ["B", "8f", 0.0332, 0.036, 0.4368], ["Br", "8f", 0.0763, 0.0769, 0.3526], ["Cl", "8f", 0.1732, 0.3484, 0.7348], ["Cl", "8f", 0.2456, 0.4297, 0.5989]], "relaxed_in": "r²SCAN+rVV10", "starting_structure": "a measured one from the Crystallography Open Database"}, "values": {"r²SCAN_gap_without_the_coupling_eV": 2.11, "r²SCAN_gap_with_the_coupling_eV": 2.11, "valence_top_at": "zone-boundary point k = (0.5, 0.5, 0)", "conduction_bottom_at": "zone-boundary point k = (0.5, 0.5, 0)", "valence_spin_splitting_meV": 0, "valence_spin_splitting_coefficient_α_eV_Å": 0, "conduction_spin_splitting_meV": 0, "conduction_spin_splitting_coefficient_α_eV_Å": 0}, "ground_state": {"method": "r²SCAN+rVV10", "program": "dft", "energy_above_hull_meV_per_atom": 272, "magnetic_order": "none"}, "notes_on_the_results": {"notes": ["Without the coupling, neither edge is a threefold level that lies clear of the other bands, so no split-off energy is given."]}, "run_times": {"this_property": ["r²SCAN single point, 2 runs (48 atoms): 14 s (20 k-points) and 22 s (60 k-points) on 16 vCPUs (Intel Xeon).", "r²SCAN single point with band energies, 2 runs (48 atoms, 20 k-points): 11 s (bands at 33 k-points) and 21 s (bands at 50 k-points) on 16 vCPUs (AMD EPYC).", "r²SCAN+SOC single point with band energies (48 atoms, 20 k-points, with a search for the band edges over many further k-points): 29 s on 16 vCPUs (AMD EPYC).", "Together these used 26 vCPU-minutes."]}}